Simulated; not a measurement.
{"material": "amorphous Si₅₈H₄₂ at 1.923 g/cm³", "family": "covalent amorphous films", "design": {"base": "Si", "second": "H", "second_percent": 42, "third": null, "third_percent": 0, "fourth": null, "fourth_percent": 0, "packing": 92}, "nominal_atomic_percent": {"H": 42.0, "Si": 58.0}, "method": "Learned potentials (NEPs) cooled 6 melts of about 143 atoms (starting temperature 2000 to 2300 K) at 19 to 80 K/ps, at the design's density. Of several coolings of each, the amorphous one of lowest energy was annealed by the learned potential PET-MAD. The amorphous ones were 6 from NEP89. r²SCAN+rVV10 then relaxed each glass's atoms at 0 K. Springs hindered gas molecules from forming while it was hot, and where there is Si they also hinder any O from bonding to C or H. The density is an input. So fast a quench leaves far more dangling bonds than a real film has, and the composition may really crystallise or unmix. VASP then calculated the cells in r²SCAN+rVV10 at one k-point, without spin. A cell counts as relaxed if no force is over 0.15 eV/Å. A learned potential proposes how the ions follow a strain or a field, and directions in which it slides are pinned. That can leave one cell's modulus a fifth too high. The moduli are Voigt's averages, an upper bound. Neighbours are counted within 0.4 Å of the sum of their covalent radii but not across four-membered rings, and their means are over the atoms other than hydrogen. The mean bond length averages each kind of bond's median, and leaves out bonds to hydrogen. The formation energy is from the elements' crystals and molecules, whose runs had their own cutoff and k-meshes, with no correction. The electrons' responses are plain r²SCAN's. The spectrum is of independent electrons on a finer mesh, with the empty bands raised by HSE06's shift. The index is at 633 nm, from ε∞ in a finite field, with that spectrum's dispersion. A defect's absorption can pull a cell's index below √ε∞.", "check_against_measurements": {"summary": "Against measurements on deposited films, at their measured densities, this method's mean error, and its root-mean-square error in a change, were: Young's modulus 15% high and 31% (9 cases, and 4 with no value); index 31% high and 76% (10 cases, and 7 with no value); dielectric constant κ 4% low and 23% (13 cases, and 1 with no value). Over amorphous materials of all sorts, they were 1% high and 2% for 50 bond lengths, and 1% high and 13% for 53 coordination numbers. The index did no better than predicting no change. No formation energy or thermal conductivity was compared.", "properties": {"Young's modulus": {"bar": "missed, with an error in a change of 31%, against a bar of 22% and 143% for predicting no change", "least_change_taken_as_resolved": "37%"}, "dielectric constant κ": {"bar": "missed, with an error in a change of 23%, against a bar of 15% and 40% for predicting no change", "least_change_taken_as_resolved": "27%"}, "mean bond length": {"bar": "missed, with an error in a change of 2.7% among films, against a bar of 2% and 22% for predicting no change", "least_change_taken_as_resolved": "4%"}, "mean coordination number": {"bar": "missed, with an error in a change of 13% (15% among films), against a bar of 10% and 69% for predicting no change", "least_change_taken_as_resolved": "17%"}}, "failed": {"refractive index": "an error in a change of 76%, against a bar of 3.5% and 18% for predicting no change"}}, "caution": "Some of these results are doubtful; see the notes after them.", "density_g_per_cm3": {"mean": 1.923, "standard_error": 0.0, "cells": 6}, "youngs_modulus_gpa": {"mean": 59.826, "standard_error": 1.536, "cells": 6}, "refractive_index": {"mean": 3.154, "standard_error": 0.102, "cells": 3}, "static_dielectric_constant": {"mean": 9.961, "standard_error": 0.113, "cells": 3}, "mean_coordination": {"mean": 3.998, "standard_error": 0.006, "cells": 6}, "mean_bond_length_angstrom": {"mean": 2.332, "standard_error": 0.002, "cells": 6}, "formation_energy_ev_per_atom": {"mean": 0.179, "standard_error": 0.007, "cells": 6}, "pressure_gpa": {"mean": 2.591, "standard_error": 0.151, "cells": 6}, "reuss_lower_bound_on_youngs_modulus_gpa": 56.76, "neighbours": {"H": {"Si": {"number": 1.014, "median_distance_angstrom": 1.49}}, "Si": {"H": {"number": 0.734, "median_distance_angstrom": 1.49}, "Si": {"number": 3.264, "median_distance_angstrom": 2.332}}}, "notes_on_the_results": {"remarks": ["Cell 1 gave no response to a field. Its ε∞ was very uneven or far too large, as a level in the gap can make it, and is left out.", "Cell 4's response to a field is kept, but is doubtful. Its gap in r²SCAN is under 0.25 eV on the spectrum's finer mesh, and defect levels often inflate such a cell's ε∞, which here is 8.3.", "Where a cell's gap on that mesh is over 0.25 eV, ε∞ is 8.6, 8.1.", "HSE06's highest filled and lowest empty levels at Γ, which may be a defect's, lie 0.74, 0.86, 1.51, 0.45 eV apart in the cells. It puts the six levels on each side of the gap 0.44 eV further apart, on average, than r²SCAN does.", "The cells' own indices are 3.308, 3.188, 2.957.", "These cells' mean spectrum absorbs at the index's wavelength (α is about 30,000 cm⁻¹), so that figure is the real part."]}, "run_times": ["melt and quenches on learned NEPs in LAMMPS, and an anneal on PET-MAD-S 1.6, 6 runs (142 to 143 atoms): 3,624 to 8,101 s each on 4 vCPUs (AMD EPYC, Intel Xeon).", "r²SCAN+rVV10 relaxation in VASP, 6 runs (142 to 143 atoms): 265 to 780 s each on 16 vCPUs (AMD EPYC).", "r²SCAN response to a field in VASP, 4 runs (143 atoms): 1,009 to 1,732 s each on 16 vCPUs (AMD EPYC).", "r²SCAN+rVV10 force constants in VASP, 4 runs (143 atoms): 663 to 793 s each on 16 vCPUs (AMD EPYC).", "r²SCAN+rVV10 elastic constants in VASP, 6 runs (142 to 143 atoms): 803 to 2,490 s each on 16 vCPUs (AMD EPYC).", "HSE06 levels in VASP, 4 runs (143 atoms): 71 to 107 s each on 16 vCPUs (AMD EPYC).", "r²SCAN optical spectrum in VASP, 4 runs (143 atoms): 294 to 443 s each on 16 vCPUs (AMD EPYC, Intel Xeon)."]}